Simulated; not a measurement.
{"property": "core-level binding energies and their shifts (XPS)", "surface": "Ru(0001), with a quarter layer of O in hcp hollows (2×2)", "species": "F (fluorine atom), adsorbed whole. It is bonded to 1 Ru of the surface.", "structure_from": "r²SCAN+rVV10 in our DFT code relaxed it, after a search with a learned potential. It's the lowest structure found in which the adsorbate stays whole, and its reactions, which may lead lower, weren't searched for. In that functional it lies at -4.08 eV from the clean slab and the free adsorbate.", "series": ["Core levels after adsorption of single atoms on Ru(0001), with a quarter layer of O in hcp hollows (2×2), changing the element", "Core levels after adsorption of the radicals CH3, NH2, OH and F on Ru(0001), with a quarter layer of O in hcp hollows (2×2), changing the element", "Core levels after adsorption of F on metals with adsorbed O, changing the metal, with its usual cover of O", "Core levels after adsorption of F on the metals, nitrides and oxides that meet in selective deposition, changing the surface", "Core levels after adsorption of F on Ru(0001), changing how the surface is ended"], "slab": "The slab was cut from the bulk crystal, with 4 atomic layers. The lowest 2 are held at the bulk's places. Here its cell has 64 Ru, 4 O and F in all, on 1.01 nm², which makes 0.99 of the added species per nm².", "definition": "A binding energy is the energy that takes one electron out of that atom's core shell, with the other electrons relaxed and the nuclei held, as in the main line of an X-ray photoelectron spectrum (XPS). It counts from the Fermi level. For a shift from a gas, the clean face's work function is added. A shift is this line less the other, so that a positive one is a higher binding energy. Its initial-state part is the change in the depth of the shell's Kohn–Sham level without a hole, and its final-state part is the rest, which is negative where the hole is better screened. Satellites, multiplets and vibrations are left out.", "method": "Plane-wave PAW DFT in VASP 6.6.1, in r²SCAN, RPBE and PBEsol, all on that one structure, with a cutoff of 450 eV, real-space projectors, Gaussian smearing of 0.15 eV, a shifted 3×3 mesh, and the Coulomb kernel cut off across the vacuum. The PAW files are Ru, O and F. Each energy is the difference of two self-consistent total energies, with and without the hole (ΔSCF). The hole is spherical and has no spin, and the rest of the core is frozen. The runs have no spin. The electron goes to the Fermi level. Our own classical correction, for a charge and its mirror image with the calculated dipole, takes out the repulsion of the hole's periodic images. Charges are Bader's, from critic2, and count the hole's own. They're only a rough guide to a shift, since a hole makes its atom's basin swell, and the border between two atoms of one element moves easily. So a species' gain of Bader electrons overstates what the hole draws from the slab, most of all where its atom is bonded to the surface. A bond here is a distance within about 0.4 Å of the sum of two covalent radii.", "scale": "The calculation gives only differences, so each functional is made to match one measured line of each element, which no shift depends on: F 1s at 694.31 eV in HF gas (as given by Beach, 1985); Ru 3d5/2 at 280 eV from the Fermi level in ruthenium (as given by the X-Ray Data Booklet).", "known_errors": "Our lab check was on faces of metals, clean and with atoms or small molecules. r²SCAN missed 19 measured shifts of the substrate's own top atoms by 0.07 eV on average, or 20% of their mean size (RPBE by 0.06 eV and PBEsol by 0.06 eV), and by 0.1 at most, and had the right sign in 15 of the 15 of 0.2 eV or more. It missed 34 binding energies by 0.20 eV on average, or 0.05% (RPBE by 0.26 eV and PBEsol by 0.27 eV), and by 0.7 at most. In a change of those from one species or surface to another it missed by 0.29 eV, or 23% of the changes' mean size. That met our own marks. It had no case like this one, with such a species on this sort of substrate, so these values' errors may be larger. On the molecules by which we chose the PAW files, r²SCAN's shifts differed on average from those of all-electron PySCF, whose whole core relaxes, by 0.03 eV for F (3%; 8 molecules; 0.01 eV in the final-state part alone) and 0.34 eV for Ru (5%; 3 molecules; 0.07 eV in the final-state part alone). In tests on Al, Cu or Ru, a line moved by 0.02 eV on average and 0.07 at most with the holes twice as far apart, at the same coverage (6 holes, in PBEsol); by 0.01 eV on average and 0.02 at most with a finer k-mesh (6 holes, in PBEsol); by 0.04 eV on average and 0.14 at most with a cutoff of 600 eV and exact projectors (6 holes, in r²SCAN). At the top of a tall species the holes' distance moved one by 0.11 eV. No thicker slab of a metal was tested. No shift of a surface species from a free molecule was checked against measurements, and such a one also has the error of the face's vacuum level. The lines are for this coverage, and include the field of the species in the other cells. In three PBEsol tests outside metals, a quarter of the coverage moved a line by 0.14 to 0.37 eV, or 14 to 27% of the species' change to the vacuum level. A line also depends on its structure: bonds 0.02 Å shorter moved one molecule's Hf 4f by 0.22 eV.", "substrate": {"about": "Its own lines are of a hole in a supercell of 96 atoms of the bulk crystal, at the slab's calculated lattice. The scales' crystals have lattices of their own, so even a pure metal's line can differ a little from the one that sets its scale.", "binding_energy_eV": {"Ru 3d5/2": {"r²SCAN": 279.99, "RPBE": 280.0, "PBEsol": 279.99}}, "clean_face's_work_function_eV": {"r²SCAN": 5.21, "RPBE": 5.02, "PBEsol": 5.3}, "work_function_with_the_species_in_r²SCAN_eV": 5.61}, "lines": [{"line": "F 1s", "atom": "F1", "which_is": "F, bonded to Ru of the surface", "atoms_like_it_with_itself": 1, "bond_lengths_ang": {"surface Ru": [1.92]}, "height_over_the_clean_face's_outermost_heavy_atom_ang": 0.7, "binding_energy_eV": {"r²SCAN": 681.98, "RPBE": 682.09, "PBEsol": 682.17}, "shifts": [{"from": "free HF's F bonded to H", "eV": {"r²SCAN": -7.12, "RPBE": -7.2, "PBEsol": -6.84}, "initial-state_part_in_r²SCAN_eV": -1.21, "final-state_part_in_r²SCAN_eV": -5.91}], "in_r²SCAN": {"bader_charge_without_and_with_the_hole_e": [-0.6, 0.01], "species'_gain_of_bader_electrons_with_the_hole": 0.4, "correction_for_the_hole's_images_already_included_eV": -0.02}}, {"line": "Ru 3d5/2", "atom": "Ru2", "which_is": "surface Ru bonded to 9 Ru, and to F of the species", "atoms_like_it_with_itself": 1, "bond_lengths_ang": {"Ru": "2.57 to 2.71", "species F": [1.92]}, "height_over_the_clean_face's_outermost_heavy_atom_ang": -1.2, "binding_energy_eV": {"r²SCAN": 280.02, "RPBE": 280.04, "PBEsol": 280.06}, "shifts": [{"from": "the substrate's own line", "eV": {"r²SCAN": 0.03, "RPBE": 0.04, "PBEsol": 0.07}, "initial-state_part_in_r²SCAN_eV": 0.12, "final-state_part_in_r²SCAN_eV": -0.09}], "in_r²SCAN": {"bader_charge_without_and_with_the_hole_e": [0.32, 0.0], "correction_for_the_hole's_images_already_included_eV": 0.0}}], "agreement_of_the_functionals": {"shifts_whose_sign_they_agree_on": 1, "shifts_whose_sign_they_disagree_on": 0, "other_shifts_within_0.1_eV_of_zero_in_one_or_more": 1, "their_mean_span": "0.20 eV, or 6% of the shifts' mean size"}, "clean_face's_top_atoms'_binding_energies_in_r²SCAN_eV": ["Ru bonded to O and 9 Ru, 1.1 Å deep: 280.10", "Ru bonded to 9 Ru, 1.2 Å deep: 279.49", "Ru bonded to 12 Ru, 3.2 Å deep: 280.20"], "structure": {"about": "In Å, with z along the outward normal. The atoms with lines are numbered, and the rest of the species and the slab's nearest atoms follow.", "cell_ang": [[10.788, 0.0, 0.0], [-5.394, 9.343, 0.0], [0.0, 0.0, 19.0]], "atoms": ["F1 0.00 0.00 0.00", "Ru2 0.01 0.00 -1.92", "Ru 0.01 -1.58 -3.95", "Ru -1.36 0.79 -3.95", "Ru 1.37 0.78 -3.95", "Ru -1.26 -2.40 -1.86", "Ru -2.71 0.09 -1.87", "Ru 1.28 -2.40 -1.87", "Ru -1.43 2.30 -1.87", "Ru 2.72 0.09 -1.87", "Ru 1.45 2.30 -1.86", "O -2.68 -1.56 -0.75", "O 0.01 3.11 -0.75", "O 2.71 -1.56 -0.75"]}, "run_times": ["the ground state of a slab in VASP, in PBEsol and then RPBE and then r²SCAN (69 atoms): 1,631 s on 16 vCPUs (AMD EPYC).", "a core hole of a slab in VASP, in PBEsol and then RPBE and then r²SCAN, 2 runs (69 atoms): 1,128 to 1,204 s each on 16 vCPUs (AMD EPYC, Intel Xeon)."]}